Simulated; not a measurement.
{"formula": "NiGeTeO6", "space_group": "P-31c", "property": "lattice thermal conductivity", "of": {"temperature_K": 300}, "method": {"name": "the phonons' Boltzmann equation with three-phonon, four-phonon and isotope scattering but none by spins, and wave-like tunnelling between branches, on forces from r²SCAN+U", "program": "The DFT code, phono3py 4.13 and FourPhonon 1.3, with our own scripts for the force constants", "known_error": "In our test of r²SCAN near 300 K on 44 crystals that are bonded in three dimensions, it lay typically 13% above single crystals' measured values and 50% above polycrystals', and one in ten was off by a factor of 2. None of those was a metal or a magnet, or held hydrogen."}, "notes": ["The conductivity is a mean over directions, for the perfect lattice as it is at 0 K, whether or not that survives to this temperature.", "The force constants were fitted to the forces in 78 randomly displaced supercells, with Born charges found by perturbation theory with PBEsol+U, on the crystal as relaxed in that, with a U of 6.2 eV on Ni.", "The forces are those of the antiferromagnetic state that was calculated, at 0 K. Heat that the spins carry is left out, and so is their scattering of phonons. That scattering would lower the lattice's part, above all where the spins are disordered. In our test at 300 K, MnF₂, MnO and MnTe, and NiO and Fe₂O₃ with a U, came out at 0.7 to 1.4 times their measured conductivities, but Cr₂O₃ at 3.4 times.", "The strongest bonds set the cubic forces' share, which says little of a loosely held atom.", "The carriers' medians are weighted by the heat that each mode carries, and that of the free path needn't be the product of the other two. These medians follow whichever modes still carry the heat, so more scattering can raise them.", "Branches are counted from the lowest at each wavevector.", "The phonons' mesh has 405 wavevectors, and a listed mode's share of the heat is that of all its equivalent wavevectors together. The modes nearest Γ also stand for the longer waves that the mesh misses, so their shares, and those of the lowest frequencies, depend on the mesh.", "Tunnelling between branches is in the conductivity, and is left out of the shares of the heat and of the medians.", "The crystal is taken as perfectly ordered, and any mixing of its elements on one kind of site, as in a solid solution, would usually lower the conductivity, and greatly if their masses differ widely.", "The heat capacity and the diffusivity too are the vibrations' alone.", "Wavevectors q are in the reciprocal axes of the conventional cell.", "The values leave out spin–orbit coupling.", "The remaining notes are on the crystal's structure and ground state.", "In our tests on oxides of divalent Mn or Ni, the gap in r²SCAN with a U was mostly too narrow, by up to 1.8 eV.", "r²SCAN+U can choose the wrong magnetic order, or give one to a crystal that really has none."], "values": {"conductivity_W_per_m_K": 14, "conductivity_by_axis_W_per_m_K": {"a": 16, "b": 16, "c": 11}, "isotopically_pure_conductivity_W_per_m_K": 15, "conductivity_in_100_nm_grains_W_per_m_K": 8.3, "conductivity_by_axis_within_one_100_nm_grain_W_per_m_K": {"a": 9.4, "b": 9.4, "c": 6.1}, "frequency_below_which_heat_is_carried_in_100_nm_grains_cm-1": {"50%": 108, "90%": 283}, "percent_of_heat_by_the_lowest_three_branches_in_100_nm_grains": 51, "lattice_thermal_diffusivity_mm2_per_s": 5.1, "isochoric_heat_capacity_MJ_per_m3_K": 2.77, "heat_carriers": {"median_free_path_nm": 59, "median_speed_km_per_s": 3.5, "median_lifetime_ps": 15, "percent_of_heat_capacity_that_carries_half_the_heat": 1.0}, "frequency_below_which_heat_is_carried_cm-1": {"50%": 80, "90%": 214}, "percent_of_heat_by_frequency_cm-1": {"0 to 50": 21, "50 to 100": 41, "100 to 150": 23, "150 to 200": 3, "200 to 250": 4, "250 to 300": 3, "over 300": 5}, "percent_of_heat_by_branch": {"1": 16, "2": 28, "3": 20, "4": 9, "5": 9, "6": 2, "7 to 54": 16}, "modes_that_carry_the_most_heat": [{"branch": 3, "at": "q = (1/9, 0, 0)", "equivalent_wavevectors": 6, "frequency_cm-1": 64, "speed_km_per_s": 7.3, "lifetime_ps": 38, "percent_of_heat": 8.7}, {"branch": 2, "at": "q = (1/9, 0, 1/5)", "equivalent_wavevectors": 12, "frequency_cm-1": 42, "speed_km_per_s": 3.7, "lifetime_ps": 70, "percent_of_heat": 6.8}, {"branch": 2, "at": "q = (1/9, 0, 0)", "equivalent_wavevectors": 6, "frequency_cm-1": 34, "speed_km_per_s": 3.9, "lifetime_ps": 75, "percent_of_heat": 5.0}, {"branch": 3, "at": "q = (1/9, 0, 1/5)", "equivalent_wavevectors": 12, "frequency_cm-1": 73, "speed_km_per_s": 6.6, "lifetime_ps": 16, "percent_of_heat": 4.8}, {"branch": 1, "at": "q = (1/9, 0, 1/5)", "equivalent_wavevectors": 12, "frequency_cm-1": 42, "speed_km_per_s": 3.7, "lifetime_ps": 34, "percent_of_heat": 3.2}, {"branch": 3, "at": "q = (0, 0, 1/5)", "equivalent_wavevectors": 2, "frequency_cm-1": 42, "speed_km_per_s": 5.5, "lifetime_ps": 79, "percent_of_heat": 3.2}, {"branch": 2, "at": "q = (1/9, 0, 2/5)", "equivalent_wavevectors": 12, "frequency_cm-1": 64, "speed_km_per_s": 3.5, "lifetime_ps": 42, "percent_of_heat": 3.0}, {"branch": 5, "at": "q = (2/9, 0, 1/5)", "equivalent_wavevectors": 12, "frequency_cm-1": 129, "speed_km_per_s": 6.4, "lifetime_ps": 9.5, "percent_of_heat": 2.1}], "heat_capacity_weighted_anharmonic_linewidth_percent_of_frequency": 1.0, "cubic_forces_at_classical_thermal_displacements_percent_of_harmonic": 11, "four_phonon_percent_of_heat_carrying_phonons_scattering": 5, "tunnelling_percent_of_conductivity": 2}, "structure": {"cell": {"a": 4.97, "c": 8.908}, "sites": [["Ni", "2b", 0, 0, 0], ["Ge", "2c", "1/3", "2/3", 0.25], ["Te", "2d", "2/3", "1/3", 0.25], ["O", "12i", 0.005, 0.3579, 0.1335]], "relaxed_in": "r²SCAN+U (U = 2.4 eV on Ni)", "starting_structure": "a calculated one from the Alexandria database"}, "ground_state": {"method": "r²SCAN+U", "program": "dft", "energy_above_hull_meV_per_atom": 18, "magnetic_order": "antiferromagnetic"}, "notes_on_the_results": {"notes": ["The conductivity would be 6% higher without four-phonon scattering, and 1% higher in the relaxation-time approximation.", "Our own correction for the longest sound waves, which phono3py's mesh samples poorly, gives 14% of the conductivity.", "The grains' walls are taken to scatter every phonon. The conductivity in grains includes 0.32 W/(m K) of tunnelling, which was calculated again with the walls' scattering added to the modes' widths. The values by axis within one grain include tunnelling.", "By the fitted force constants, the lowest optical mode at Γ is 89 cm⁻¹, moving the atoms mostly perpendicular to c, with 45% of its kinetic energy on Te, 28% on O and 27% on Ge; and the lowest mode of the waves that double the cell, at A, is 59 cm⁻¹, moving the atoms mostly perpendicular to c, with 39% of its kinetic energy on Te, 27% on O, 22% on Ge and 12% on Ni. A mode can be low because its atoms are heavy, so these shares needn't show which atom is held most loosely.", "A separate calculation of its harmonic spectrum, by frozen waves, found no imaginary mode at its own wavevectors."]}, "run_times": {"this_property": ["Drawing of randomly displaced supercells: 2 s on 4 vCPUs (AMD EPYC).", "r²SCAN+U single point, 82 runs (spin-polarised): from 12 s (54 atoms, 6 k-points) to 43 s (90 atoms, 2×2×2 k-mesh) on 16 vCPUs (AMD EPYC), summing to 34 min.", "PBEsol+U single point (18 atoms, 75 k-points, spin-polarised): 11 s on 4 vCPUs (AMD EPYC).", "PBEsol+U single point (18 atoms, 320 k-points, spin-polarised): 10 s on 16 vCPUs (AMD EPYC).", "PBEsol+U relaxation (18 atoms, 75 k-points, spin-polarised, 6 steps): 9 s on 16 vCPUs (AMD EPYC).", "PBEsol+U single point with band energies, 2 runs (18 atoms, 320 k-points, spin-polarised): 14 s (bands at 10 k-points) and 16 s (bands at 71 k-points) on 16 vCPUs (AMD EPYC).", "PBEsol+U DFPT permittivity and Born charges with their ground state (18 atoms, 75 k-points, further k-points of its own for the field's response, spin-polarised): 49 s on 16 vCPUs (AMD EPYC).", "phono3py and FourPhonon, phonon Boltzmann transport with three-phonon scattering and randomly sampled four-phonon processes, after a fit of force constants to given forces (18 atoms, 405 three-phonon q-points): 5.0 min on 16 vCPUs (AMD EPYC).", "Together these used 11 vCPU-hours."]}}